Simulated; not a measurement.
{"formula": "Ta3Nb8Pt2", "space_group": "P-1", "property": "electric field gradients and quadrupole couplings", "method": {"name": "r²SCAN", "program": "dft", "known_error": "These runs use's own PAW data, which differ from the ground state's."}, "notes": ["The gradients are for atoms at rest. Vzz is the tensor's principal value of largest size. A coupling is the size of eQVzz/h, for the isotope's tabulated quadrupole moment Q (Stone, IAEA, INDC(NDS)-0833, 2021). A site's number counts its element's sites in the structure's order.", "Spin–orbit coupling is left out, which can move the gradients at and beside Ta and Pt. In our tests it moved some heavy elements' by next to nothing, and Bi's in Bi₂Se₃ by over half.", "We haven't compared a gradient at Pt with measurement, so the known error doesn't cover it."], "caution": "Some of these results are doubtful; see the notes after them.", "values": {"sites": {"Ta1": {"Vzz_1e21_V_per_m2": 22.1, "asymmetry": 0.17, "isotope": "181Ta", "quadrupole_coupling_size_MHz": 1691, "highest_NQR_line_MHz": 361}, "Ta2": {"Vzz_1e21_V_per_m2": 13.2, "asymmetry": 0.52, "isotope": "181Ta", "quadrupole_coupling_size_MHz": 1012, "highest_NQR_line_MHz": 211}, "Nb1": {"Vzz_1e21_V_per_m2": -6.36, "asymmetry": 0.22, "isotope": "93Nb", "quadrupole_coupling_size_MHz": 49.2, "highest_NQR_line_MHz": 8.17}, "Nb2": {"Vzz_1e21_V_per_m2": 4.94, "asymmetry": 0.29, "isotope": "93Nb", "quadrupole_coupling_size_MHz": 38.2, "highest_NQR_line_MHz": 6.33}, "Nb3": {"Vzz_1e21_V_per_m2": 5.08, "asymmetry": 0.3, "isotope": "93Nb", "quadrupole_coupling_size_MHz": 39.3, "highest_NQR_line_MHz": 6.51}, "Nb4": {"Vzz_1e21_V_per_m2": -3.1, "asymmetry": 0.25, "isotope": "93Nb", "quadrupole_coupling_size_MHz": 23.9, "highest_NQR_line_MHz": 3.97}, "Pt": {"Vzz_1e21_V_per_m2": 3.55, "asymmetry": 0.8, "Vzz_axis": "at 15° to its shortest bond (to Nb)"}}}, "structure": {"cell": {"a": 5.414, "b": 7.089, "c": 7.164, "alpha": 61.78, "beta": 69.56, "gamma": 77.62}, "sites": [["Ta", "1a", 0, 0, 0], ["Ta", "2i", 0.2206, 0.46, 0.6145], ["Nb", "2i", 0.0859, 0.1532, 0.5361], ["Nb", "2i", 0.1563, 0.3036, 0.0781], ["Nb", "2i", 0.3119, 0.6168, 0.1543], ["Nb", "2i", 0.3753, 0.7641, 0.6962], ["Pt", "2i", 0.4608, 0.9185, 0.2419]], "relaxed_in": "r²SCAN", "starting_structure": "a calculated one from the Alexandria database"}, "ground_state": {"method": "r²SCAN", "program": "dft", "energy_above_hull_meV_per_atom": 75, "magnetic_order": "none"}, "notes_on_the_results": {"notes": ["By Löwdin's projections in the DFT code, Pt's d orbitals hold 8.77 electrons, and dxy + dx²−y² − (dxz + dyz)/2 − dz² is −0.04, with z along the axis of Vzz. These counts move charge from anions to cations, so they compare only between sites with like neighbours, and to about 0.03 electron. A positive imbalance makes Vzz more positive, but uneven p orbitals, which aren't counted, often outweigh it.", "The gradient at Pt is what is left of large parts that cancel.", "At Ta1, Ta2, Nb1, Nb2, Nb3 and Nb4, a coarser mesh of k-points may change the gradient by up to a quarter, or by 0.04 × 10²¹ V/m² where it is small.", "Where the asymmetry is near 1, Vzz's sign and axis say little."]}, "run_times": {"this_property": ["r²SCAN single point with electric field gradients (13 atoms, 864 k-points): 38 s on 16 vCPUs (AMD EPYC).", "r²SCAN single point with electric field gradients on a coarser k-mesh as a check (13 atoms, 441 k-points): 54 s on 16 vCPUs (Intel Xeon).", "r²SCAN single point (13 atoms, 441 k-points): 97 s on 16 vCPUs (Intel Xeon).", "Together these used 50 vCPU-minutes."]}}